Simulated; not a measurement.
{"formula": "MgF2", "space_group": "P4_2/mnm", "property": "the elastic constants, and the bulk, shear and Young's moduli, in HSE06", "method": {"name": "small strains in HSE06, starting from the crystal as relaxed in HSE06", "program": "dft", "run_in": "HSE06", "as_run": ["The DFT code strained the relaxed crystal in HSE06. Its stresses are corrected for a coarse k-mesh by runs of r²SCAN."], "in_general": "The crystal is relaxed in HSE06, with D3 dispersion if its ground state is in HSE06+D3 or has layers, chains or molecules, and strained slightly along each independent direction, in its magnetic order. Each cell's atoms are relaxed on a coarse k-mesh, and r²SCAN's change of stress on a fine one corrects for that, except in magnetic, correlated or nearly gapless insulators. The moduli are Hill's means at 0 K. The DFT code relaxes the crystal and each strained cell's atoms, and gives the stresses. Our own scripts combine them and fit the constants."}, "notes": ["The DFT code strained the relaxed crystal in HSE06. Its stresses are corrected for a coarse k-mesh by runs of r²SCAN."], "values": {"bulk_modulus_in_HSE06_in_GPa": 101, "shear_modulus_in_HSE06_in_GPa": 54, "Young's_modulus_in_HSE06_in_GPa": 138}, "structure": {"cell": {"a": 4.64, "c": 3.055}, "sites": [["Mg", "2a", 0, 0, 0], ["F", "4f", 0.3034, 0.3034, 0]], "relaxed_in": "HSE06", "starting_structure": "a measured one from the Crystallography Open Database"}, "notes_on_the_results": {"notes": ["Elastic constants in GPa (atoms relaxed under strains of about 1%, x along a and y in the plane of a and b): C₁₁ = 139, C₁₂ = 87.9, C₁₃ = 63.0, C₃₃ = 205, C₄₄ = 55.4, C₆₆ = 95.3.", "A polycrystal, by Hill's mean: bulk modulus 101 GPa, shear modulus 54.2 GPa, Young's modulus 138 GPa, Poisson's ratio 0.27.", "Held at the hybrid's lattice and not its own, and with its atoms relaxed, r²SCAN gives a bulk modulus of 99.9 GPa and a shear modulus of 54.4 GPa."]}, "run_times": {"this_calculation": ["r²SCAN relaxation in a fixed cell for the elastic constants, 5 runs (6 atoms, 300 k-points): from 8 s to 19 s (both of those: 3 steps) on 4 vCPUs (Intel Xeon), summing to 68 s.", "HSE06 relaxation in a fixed cell for the elastic constants, 4 runs (6 atoms, 54 k-points, 3 steps): 9 to 88 s each on 16 vCPUs (Intel Xeon), summing to 2.5 min.", "r²SCAN single point for the elastic constants, 8 runs (6 atoms): from 1 s (54 k-points) to 5 s (300 k-points) on 4 vCPUs (Intel Xeon), summing to 19 s.", "Together these used 45 vCPU-minutes."]}}